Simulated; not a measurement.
{"film": "amorphous In–Ga–Zn oxide (In:Ga:Zn = 4:2:3)", "defect": "two H in an oxygen vacancy", "method": "Plane-wave PAW DFT in VASP 6.6.1, with the potentials In_d, Ga_d_GW, Zn, O and H, at 450 eV, in a periodic amorphous cell of about 72 metal atoms, made self-consistent at the one k-point (¼, ¼, ¼). Each run begins with a rough one in PBEsol, which in a charged cell gives a BRMIX warning, as it starts from neutral atoms. Every run is a single point at a structure that r²SCAN relaxed in our DFT code, in a cell that a learned potential had quenched. A defect's structure is a minimum from a search about one site. It needn't be the lowest there, nor its charge the stable one. The cell has one defect for about 100 O, and a uniform background cancels any charge. Its O are matched to the perfect film's by the least movement, which also names any vacant site, and a distance from the defect is from the nearest of that site and its H. r²SCAN and LAK are meta-GGAs, and HSE06 is a screened hybrid. A shift is a core electron's binding energy, as XPS sees it, less its element's mean in the perfect cell. An initial-state shift has no hole, and is that of the depth of r²SCAN's 1s level, for the metals too. A shift with the hole comes from the cost in total energy of taking an electron from one atom's O 1s, In 3d, Ga 2p or Zn 2p shell and out of the cell, while the valence electrons relax, without spin, and the atoms and the other core electrons are held. That cost less the 1s level's depth is set against its mean over eight O, or two atoms of that metal, drawn at random from the perfect cell, and the difference is added to the initial-state shift. A defect's cell is aligned with the perfect one on the levels of the half of the atoms that lie furthest from the defect. The atoms described are any hydroxyl's O, the nearest metal to any H on metal and, where electrons are trapped, the nearby metal or pair of metals whose spheres gain most s electrons in r²SCAN. Beside an H, those must also match the metals that hold the electrons in our DFT code. If that leaves no O or no metal, the most changed one is added, which is that within 4 Å whose 1s level the defect moves most, up or down. In, Ga and Zn count as bonded to O within 2.65, 2.35 and 2.5 Å, and to H within 2.45, 2.2 and 2.25, and H to O within 1.3.", "film's_making": "The film is modelled by 6 cubic, periodic and stoichiometric cells of 168 atoms, with no surface and no hydrogen of their own. A learned potential cooled each from a melt, at 10 K/ps from 1,900 to 700 K, at no pressure. 2 more of this film's cells were dropped for beginning to crystallise. r²SCAN relaxed the cells to zero pressure, though a cube keeps a shear stress of about 1 GPa, and aged them: it put a vacancy (neutral, and +2) or a proton at each O, or a hydride beside each metal atom, relaxed, undid that and relaxed again, and kept any form that was over 0.04 eV lower with no O–O or metal–metal bond. A wider search can still find lower ones. A sputtered or ALD film isn't made so, and its structure may differ.", "known_errors": "An initial-state shift can have the wrong sign beside a defect: in our first 450 or so defects, r²SCAN's hole added 0.4 to 1.0 eV at a hydroxyl, and took 0.3 to 1.0 eV from a metal with trapped electrons, 0.2 ± 0.1 from a hydride's metal and 0.1 ± 0.2 from an O beside a vacancy. Beside a charged defect that was alone, with no free carriers, the shifts would be roughly 0.2 eV higher for each positive charge and lower for each negative one, which can be 100% of them, and that isn't added. The few drawn atoms leave the zero of the shifts with a hole unsure by about 0.04 eV, or 8% of a shift of 0.5 eV. In five defects' cells, a cutoff of 600 eV or four k-points moved r²SCAN's shifts by at most 0.01 eV, or 2% of their mean size. Between gases, such shifts were within about 5% of those of PySCF with all electrons, though each metal had only two or three gases. No larger cell was tried, and no second code has repeated a film.", "lab_check": "Against hydroxyls' measured O 1s shifts in eight crystalline hydroxides and oxyhydroxides, r²SCAN's were 14% (0.16 eV) off on average, mostly too small, which passes our bar of 25%. LAK's and HSE06's were 12% off. In amorphous InGaZnO₄, ZnGa₂O₄ and ZnAl₂O₄, seven separations of O 1s from a metal's line, less the same in that metal's own oxide, were 92% (0.23 eV) off in r²SCAN, which misses that bar, though the sources themselves scatter by 0.1 to 0.3 eV. The shifts of metal–metal bonds in GaSe and InSe had the right sign and were 33% too small, but are too few for a test. No shift at a vacancy or a hydride was checked.", "series": "XPS shifts: pairs of H in oxygen vacancies in amorphous In–Ga–Zn oxide (In:Ga:Zn = 4:2:3)", "cell": {"name": "cell 1, site 121", "atoms_with_no_defect": "In32 Ga16 Zn24 O96", "side_Å": 12.83, "film's_density_g/cm³": 6.04}, "charge": "0", "hydrogen_is": "two H on metals", "metals_about_the_vacant_site_in_the_perfect_film": "In2Ga2", "atoms_within_4_Å_of_the_defect_or_described_below,_by_their_numbers_in_this_cell,_xyz_in_Å": "the vacant site: -0.21 -1.05 -0.28; H 167: 0.00 0.00 0.00; H 168: -1.07 -1.78 -0.20; Ga 37: 1.40 0.46 -0.51; Ga 46: -1.61 -0.34 -0.97; In 12: -0.29 -2.72 1.49; In 17: -0.15 -2.84 -1.86; O 125: -0.64 -0.84 -2.46; O 165: 1.39 -1.50 1.44; O 160: -1.91 -1.52 2.09; O 134: -1.85 1.48 -0.71; O 115: -3.36 -1.04 -0.94; O 123: 1.82 1.40 1.05; O 117: -0.33 -4.21 -0.03; Zn 66: -0.95 2.17 1.11; O 73: -2.25 -3.47 -1.95; O 100: 1.19 1.55 -2.00; In 29: -3.66 -1.97 1.02; O 157: -0.52 1.19 2.75; In 15: 1.37 0.13 2.77; O 132: 2.94 -0.49 -1.05; O 133: 1.82 -3.29 -1.30; Zn 63: -2.26 -4.77 -0.36; O 128: -3.70 -3.94 0.54; Zn 69: 0.18 0.51 -3.51; Zn 71: -3.75 -2.30 -2.58; O 116: 0.07 3.65 0.44; Ga 42: 2.95 -2.06 -2.06; Zn 56: 3.06 -2.39 1.49", "atoms": [{"line": "O 1s of atom 125", "is": "the most changed O within 4 Å", "neighbours_(and_how_many_O_each_metal_has)": "Ga at 1.84 Å (3 O), Zn at 1.90 Å (4 O), In at 2.14 Å (5 O)", "from_the_defect_Å": 2.23, "in_the_perfect_film": "Ga at 1.84 Å (4 O), Zn at 1.89 Å (4 O), In at 2.20 Å (6 O)", "moved_from_there_Å": 0.45, "initial-state_shift_in_r²SCAN_eV": -0.04, "of_which_the_change_from_the_perfect_film_eV": 0.37, "shift_with_the_hole_eV": {"r²SCAN": 0.05, "LAK": 0.06, "HSE06": 0.04}}, {"line": "Ga 2p of atom 37", "is": "the nearest metal to an H on metal", "neighbours": "O at 1.86, 1.87 and 1.88 Å; H at 1.56 Å; nearest metal In at 3.07 Å", "from_the_defect_Å": 1.56, "in_the_perfect_film": "O at 1.89, 1.90, 1.92, 1.95 and 2.14 Å; nearest metal Ga at 3.19 Å", "moved_from_there_Å": 0.55, "initial-state_shift_in_r²SCAN_eV": 0.3, "of_which_the_change_from_the_perfect_film_eV": 0.03, "shift_with_the_hole_eV": {"r²SCAN": 0.1, "LAK": 0.13, "HSE06": 0.1}}, {"line": "Ga 2p of atom 46", "is": "the nearest metal to an H on metal", "neighbours": "O at 1.84, 1.86 and 1.88 Å; H at 1.72 and 1.91 Å; nearest metal In at 3.02 Å", "from_the_defect_Å": 1.72, "in_the_perfect_film": "O at 1.84, 1.84, 1.86 and 1.89 Å; nearest metal In at 2.99 Å", "moved_from_there_Å": 0.26, "initial-state_shift_in_r²SCAN_eV": 0.44, "of_which_the_change_from_the_perfect_film_eV": 0.3, "shift_with_the_hole_eV": {"r²SCAN": 0.17, "LAK": 0.18, "HSE06": 0.21}}], "other_atoms_within_4_Å": {"columns": "the atom (and its neighbours), its distance from the defect in Å, its initial-state shift in r²SCAN, and the change in that from the perfect film, in eV", "rows": ["In 12 (4 O and 1 H, was 5 O) 2.09 0.19 0.12", "In 17 (5 O and 1 H, was 6 O) 2.18 -0.02 0.14", "O 165 (In2Zn, was In2GaZn) 2.40 -0.08 -0.21", "O 160 (In3) 2.45 0.01 0.09", "O 134 (InGaZn2) 2.48 0.41 -0.05", "O 115 (InGa2Zn) 2.51 0.41 -0.02", "O 123 (InGa2) 2.52 0.11 0.01", "O 117 (In3Zn) 2.55 0.08 0.16", "Zn 66 (4 O) 2.61 0.32 -0.03", "O 73 (InGaZn2) 2.71 -0.04 0.09", "O 100 (InGaZn2, was InGaZn) 2.80 -0.16 0.13", "In 29 (5 O) 2.87 -0.01 0.10", "O 157 (In2Zn2) 3.04 0.13 0.09", "In 15 (5 O, was 6 O) 3.09 0.04 0.03", "O 132 (InGa2) 3.16 0.65 0.15", "O 133 (In2Ga) 3.19 -0.24 0.20", "Zn 63 (4 O) 3.22 -0.23 0.14", "O 128 (InZn2) 3.48 -0.64 0.06", "Zn 69 (4 O) 3.55 0.01 0.06", "Zn 71 (5 O) 3.62 -0.14 0.07", "O 116 (InGaZn) 3.68 -0.15 -0.02", "Ga 42 (4 O) 3.76 -0.14 0.07", "Zn 56 (4 O) 3.95 -0.16 0.02"]}, "initial-state_shifts_in_r²SCAN_of_the_cell's_95_O": {"mean_change_from_the_perfect_film_of_the_14_within_4_Å_eV": 0.07, "greatest_eV": {"here": 0.65, "at_the_same_sites_in_the_perfect_film": 0.69}, "number_over_+0.8_eV": {"here": 0, "at_the_same_sites_in_the_perfect_film": 0}}, "mean_seconds_for_one_hole_on_16_vCPUs,_with_the_last_two_starting_from_r²SCAN's_orbitals": {"the start in PBEsol": 217, "r²SCAN": 332, "LAK": 459, "HSE06": 2600}, "run_times": ["r²SCAN ground state, with core levels and field gradients, in VASP, 2 runs (168 to 169 atoms): 425 to 461 s each on 16 vCPUs (AMD EPYC, Intel Xeon).", "single points with a core hole in r²SCAN, then LAK, then HSE06, in VASP, 3 runs (169 atoms): 3,099 to 4,252 s each on 16 vCPUs (AMD EPYC).", "LAK ground state, with core levels and field gradients, in VASP (169 atoms): 789 s on 16 vCPUs (AMD EPYC).", "HSE06 ground state, with core levels and field gradients, in VASP (169 atoms): 2,828 s on 16 vCPUs (Intel Xeon)."]}